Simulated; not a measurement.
{"formula": "C5H8O3", "space_group": "C2/c", "property": "relaxed structure and formation energy", "method": {"name": "r²SCAN+rVV10", "program": "dft", "known_error": "On molecular and organic crystals with hydrogen in our tests, none with a Hubbard U, it put 14 formation energies 0.1 eV per atom below their measured enthalpies, and made volumes 5% too small, on average. Its competing phases and elements may have used any of our builds. Put on one zero, their energies agreed within 0.13 meV per atom in nine of ten, but about one magnetic run in fifty ended in another state."}, "notes": ["The hull is built from a list of measured and predicted phases of these elements, in the same method. Most of those were relaxed by a learned potential and then loosely by DFT, which in a few left the potential's cell as it was.", "The formation energy leaves out zero-point energy, which matters with so much hydrogen.", "The cohesive energy is relative to free atoms, and not to free molecules.", "An organic compound can lie far above the hull and still keep, since its bonds change only over high barriers.", "The groups are judged by their atoms' distances, and leave out bonds to metals.", "A label such as C1 counts that element's sites, in the structure's order.", "The formation energy is relative to graphite, H₂ molecules and O₂ molecules.", "In a crystal of molecules, the gap in r²SCAN+rVV10 was typically 35 to 45% narrower than by G₀W₀ in our tests."], "structure": {"cell": {"a": 11.108, "b": 6.7, "c": 7.154, "beta": 100.94}, "sites": [["C", "4e", 0, 0.0509, 0.25], ["C", "8f", 0.0625, 0.2715, 0.8183], ["C", "8f", 0.1676, 0.351, 0.735], ["H", "8f", 0.0558, 0.3452, 0.9517], ["H", "8f", 0.155, 0.5112, 0.713], ["H", "8f", 0.1711, 0.2792, 0.599], ["H", "8f", 0.2546, 0.3282, 0.8326], ["O", "4e", 0, 0.231, 0.25], ["O", "8f", 0.0827, 0.0605, 0.8644]], "relaxed_in": "r²SCAN+rVV10", "before_relaxation": {"source": "a measured one from the Crystallography Open Database", "space_group": "C2/c", "cell": {"a": 11.321, "b": 6.851, "c": 7.316, "beta": 100.66}, "sites": [["C", "4e", 0, 0.0505, 0.25], ["C", "8f", 0.061, 0.2646, 0.8168], ["C", "8f", 0.1636, 0.3464, 0.7359], ["H", "8f", 0.0539, 0.3371, 0.933], ["H", "8f", 0.1512, 0.4866, 0.7136], ["H", "8f", 0.1671, 0.2804, 0.6182], ["H", "8f", 0.2392, 0.3254, 0.8233], ["O", "4e", 0, 0.2262, 0.25], ["O", "8f", 0.0822, 0.059, 0.859]]}}, "values": {"formation_energy_eV_per_atom": -0.488, "energy_above_hull_meV_per_atom": 152, "cohesive_energy_eV_per_atom": 4.6, "band_gap_eV": 6.72, "gap_is_direct": true, "least_direct_gap_eV": 6.72, "density_g_per_cm3": 1.48, "volume_Å3_per_atom": 8.17, "magnetic_order": "none", "covalent_groups_of_non_metals_per_formula_unit": {"C5H8O3": 1}, "dimensions_of_bonding": 0, "is_polar": false, "nearest_neighbours_Å": {"C–H": 1.09, "C–O": 1.21}, "neighbours": {"C1": "3 O (1 at 1.21 and 2 at 1.34 Å)", "C2": "1 H at 1.09 Å, 1 O at 1.46 Å and 2 C at 1.50 and 1.54 Å", "C3": "3 H at 1.09 Å and 1 C at 1.50 Å", "H1, H2, H3 and H4": "1 C at 1.09 Å", "O1": "1 C at 1.21 Å", "O2": "2 C at 1.34 and 1.46 Å (110° apart)"}, "lowest_mixture_of_other_formulas": [{"formula": "H2O", "space_group": "R-3", "share_of_atoms": 0.562, "formation_energy_eV_per_atom": -1.067, "structure_is_from": "the Materials Project"}, {"formula": "C", "share_of_atoms": 0.281}, {"formula": "CH4", "space_group": "I-43m", "share_of_atoms": 0.156, "formation_energy_eV_per_atom": -0.258, "structure_is_from": "the Materials Project"}], "energy_above_that_mixture_meV_per_atom": 152}, "measured": ["Measured at 100 K: a = 11.321 Å, b = 6.851 Å, c = 7.316 Å and β = 100.66° (Whiteoak et al., Journal of the American Chemical Society, 2013; COD 4119223). The relaxed volume is 6.3% smaller. In the measured cell, the relaxed fractional coordinates put every atom but H within 0.06 Å of its measured place, and every H within 0.18 Å. A measured place of H is often rough, above all where it was found with X-rays, which hardly see H and put it too near the atom that it is bonded to.", "Measured: volume 8.71 Å³/atom (100 K, diffraction)."], "notes_on_the_results": {"notes": ["DFT reaches this structure both by itself and after a learned potential has taken the relaxation's first steps. No distortion of lower symmetry was looked for, except any that an order of spins or orbitals brings, so the crystal may be unstable against one.", "Its volume ends 6% smaller than in the measured structure from which it began. The calculation leaves out thermal and zero-point expansion.", "The strongest bonds, judged by their lengths, form separate C₅H₈O₃ groups, and the shortest contact between those is H–H at 2.20 Å. Between atoms other than H it is O–O at 3.02 Å.", "Another structure of this formula, a measured one (COD 2238479) in space group P2_1/c, made of separate C₅H₈O₃ molecules whose atoms are bonded differently, lies 18 meV per atom below the crystal. That structure has a formation energy of −0.506 eV per atom and 8.3 Å³ per atom, and is listed with 64 atoms in its primitive cell. On its own mesh of k-points, that structure's gap is 4.5 eV in r²SCAN+rVV10.", "The relaxed crystal is itself among the listed phases, and the Materials Project or the COD lists a sample in its space group.", "No moments survive from a start with parallel spins.", "The band gap is direct, at the zone-boundary point k = (1, 0, 0). Here k is in the reciprocal axes of the conventional cell."]}, "run_times": {"relaxation_and_ground_state": ["The learned potential PET-MAD, first guess at the structure, which DFT may not use (32 atoms): 15 s on 4 vCPUs (Intel Xeon).", "r²SCAN+rVV10 single point, 2 runs (32 atoms, 36 k-points, spin-polarised): 5 to 7 s each on 16 vCPUs.", "r²SCAN+rVV10 relaxation, 4 runs (32 atoms): from 7 s (180 k-points, 2 steps) to 10 s (36 k-points, 12 steps) on 16 vCPUs (AMD EPYC), summing to 33 s.", "r²SCAN+rVV10 single point with band energies, 2 runs (32 atoms, 36 k-points): 5 s (bands at 5 k-points) and 18 s (bands at 87 k-points) on 16 vCPUs.", "Together these used 19 vCPU-minutes."]}}